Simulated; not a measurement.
{"formula": "Hf2Ge", "space_group": "I4/mcm", "property": "thermal expansion", "method": {"name": "the quasi-harmonic approximation to first order (Grüneisen's relation), by finite displacements in r²SCAN", "program": "The DFT code for the forces and stresses, with our own scripts for the phonons and their sums", "known_error": "In our test of r²SCAN on 24 metals, mostly elements, the mean coefficient near 300 K was typically 10% from the measured one, and nine in ten were within 27%, while along an axis r²SCAN and PBEsol differed by up to 7 × 10⁻⁶/K in seven metals, and by 17 in a layered one."}, "notes": ["The phonons are frozen waves at 2 special wavevectors, in supercells of up to 12 atoms, with the crystal pulled and pushed by up to 0.8%.", "The modes and the stiffness are kept as at 0 K, so above 300 K a real crystal's coefficient usually rises further than these do.", "The full quasi-harmonic approximation, which lets the crystal soften as it swells and here, as a simplification, takes each frequency as a straight line in the strain, is no surer than the first order.", "In our test, a finer set of wavevectors typically moved the Grüneisen parameter of a group of modes by under 0.1, but by up to 0.4, and its mean frequency by up to 6%.", "The listed modes are at the volume of 0 K, and their Grüneisen parameters are for pressure from all sides. A single mode's is less sure than a group's, above all at a low frequency.", "In a metal the axes are much less sure than their mean.", "Left out are defects, melting and other changes of phase, and any anharmonicity beyond the modes' shift with strain.", "A mean coefficient is over the directions, and at one temperature unless a range is named. The bulk moduli are Reuss's bound. Those at 0 and 300 K are the static lattice's at those temperatures' volumes, so they have only the softening that comes from swelling. The modes are grouped by frequency, and their Grüneisen parameters are weighted by heat capacity. Those, the thermal pressures and any compliances are at the volume of 0 K with zero-point motion, and the mean coefficient is the thermal pressure over three times the modulus there.", "Wavevectors q are in the reciprocal axes of the conventional cell.", "The values leave out spin–orbit coupling."], "caution": "The crystal's structure or ground state is in some doubt; see the notes after the results.", "values": {"mean_linear_expansion_at_300_K_1e-6_per_K": 7.6, "expansion_by_axis_at_300_K_1e-6_per_K": {"a": 5.9, "b": 5.9, "c": 11.1}, "thermal_pressure_by_axis_at_300_K_MPa_per_K": {"a": 2.9, "b": 2.9, "c": 3.8}, "compliances_at_0_K_per_TPa": {"S11 + S12": 3.43, "S13": -1.05, "S33": 4.51}, "mean_linear_expansion_by_temperature_1e-6_per_K": {"100 K": 5.5, "200 K": 7.2, "300 K": 7.6, "400 K": 7.8, "500 K": 7.9, "700 K": 8.0, "1000 K": 8.0, "1300 K": 8.1}, "mean_linear_expansion_from_300_to_1000_K_1e-6_per_K": 7.9, "fully_quasi_harmonic_expansion_at_300_K_1e-6_per_K": 7.9, "mean_gruneisen_parameter_at_300_K": 1.53, "mean_frequency_by_third_of_the_modes_cm-1": {"lowest": 96, "middle": 136, "highest": 212}, "gruneisen_parameter_by_third_of_the_modes": {"lowest": 1.5, "middle": 1.5, "highest": 1.6}, "part_of_mean_expansion_by_third_of_the_modes_1e-6_per_K": {"lowest": 2.5, "middle": 2.5, "highest": 2.5}, "thermal_pressure_at_300_K_MPa_per_K": 3.2, "zero_point_swelling_percent_of_volume": 0.26, "volume_at_300_K_Å3_per_atom": 19.34, "density_at_300_K_g_per_cm3": 12.3, "static_bulk_modulus_GPa": 141, "bulk_modulus_at_0_K_GPa": 140, "bulk_modulus_at_300_K_GPa": 137, "heat_capacity_at_constant_pressure_at_300_K_J_per_K_mol_atoms": 24.3, "specific_heat_at_300_K_J_per_g_K": 0.17, "electrons_part_of_heat_capacity_J_per_K_mol_atoms": 0.3, "calculated_wavevectors": [{"at": "q = (1/2, 1/2, 0)", "percent_of_zone": 50.0, "modes_as_cm-1_and_gruneisen_parameter": [[76, 0.8], [84, 1.9], [88, 1.3], [95, 2.4], [101, 1.3], [109, 2.3], [113, 1.4], [126, 1.8], [139, 1.3], [143, 1.8], [143, 1.2], [144, 1.7], [155, 1.6], [200, 1.42], [201, 1.64], [209, 1.61], [226, 1.75], [242, 1.84]]}, {"at": "q = (1/2, 0, 1/2)", "percent_of_zone": 50.0, "modes_as_cm-1_and_gruneisen_parameter": [[89, 1.3], [89, 1.3], [99, 1.2], [99, 1.2], [114, 1.5], [114, 1.5], [128, 1.5], [128, 1.5], [137, 1.6], [137, 1.6], [144, 1.4], [144, 1.4], [212, 1.52], [212, 1.52], [216, 1.62], [216, 1.62], [225, 1.62], [225, 1.62]]}]}, "structure": {"cell": {"a": 6.606, "c": 5.278}, "sites": [["Hf", "8h", 0.1552, 0.6552, 0], ["Ge", "4a", 0, 0, 0.25]], "relaxed_in": "r²SCAN", "starting_structure": "a calculated one from the Materials Project"}, "ground_state": {"method": "r²SCAN", "program": "dft", "energy_above_hull_meV_per_atom": 0, "magnetic_order": "none"}, "notes_on_the_results": {"notes": ["The wavevectors were chosen by the learned potentials PET-OMAD and PET-MAD, which give 11.1 and 9.2 × 10⁻⁶/K for the mean coefficient at 300 K, on structures that the potentials relaxed and DFT didn't. In our tests such a set typically missed a denser one's mean coefficient by 1%, and one time in ten by 4%, and an axis by three times as much.", "No mode at these wavevectors has a negative Grüneisen parameter.", "In DFT the crystal has no imaginary mode at the wavevectors that were calculated for these numbers, near the volume that zero-point motion gives it. The electrons are smeared by 0.25 eV, which can hide an instability that comes from states near the Fermi level. The crystal is stable throughout the zone in the learned potentials PET-OMAD, PET-MAD and PET-OMat, on structures that the potentials relaxed and DFT didn't.", "A separate calculation of its harmonic spectrum, by frozen waves, found no imaginary mode at its own wavevectors.", "The remaining notes are on the crystal's structure and ground state.", "Learned potentials relaxed some other structures of this formula and put them higher, and DFT didn't calculate them, so one may still be lower."]}, "run_times": {"this_property": ["The learned potential PET-OMAD, relaxation, and quasi-harmonic phonons in supercells (6-atom unit cell): 72 s on 4 vCPUs (Intel Xeon).", "The learned potential PET-MAD, relaxation, and quasi-harmonic phonons in supercells (6-atom unit cell): 2.0 min on 4 vCPUs (Intel Xeon).", "The learned potential PET-OMat, relaxation, and quasi-harmonic phonons in supercells (6-atom unit cell): 71 s on 4 vCPUs (Intel Xeon).", "r²SCAN single point (6 atoms, 768 k-points): 16 s on 4 vCPUs (AMD EPYC).", "r²SCAN single point, 11 runs (6 atoms, 768 k-points): 18 to 23 s each on 4 vCPUs (AMD EPYC), summing to 3.8 min.", "r²SCAN single point, 32 runs (12 atoms, 120 k-points): 16 to 23 s each on 16 vCPUs (AMD EPYC), summing to 10 min.", "Together these used 3.3 vCPU-hours."]}}